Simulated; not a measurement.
{"property": "adsorption energy", "adsorbate": "Sn(NMe2)4", "adsorbate_name": "tetrakis(dimethylamido)tin", "adsorbate_formula": "C8H24N4Sn", "surface": "bare Cu(100)", "series": ["Adsorption of the compounds M(NMe2)4 on bare Cu(100), changing the central atom M"], "definition": "The energy of the slab with one adsorbate, less those of the relaxed clean slab and the free adsorbate, so that a negative one means binding. It has no zero-point, thermal or spin–orbit term.", "method": "Plane-wave PAW DFT, with a dipole correction and Gaussian smearing of 0.2 eV, extrapolated to none. r²SCAN+rVV10 relaxed the slabs at a cutoff of 570 eV with a shifted 2×2 mesh, and their energies are single points with a shifted 4×4 mesh. rev-vdW-DF2 and vdW-DF2 each relaxed the lowest structure and its references again, with no search of its own (so a looser form may be lower in it) and with the slab scaled to its own lattice, at 510 eV (570 for vdW-DF2). The free adsorbate is in a box, at Γ with 0.01 eV of smearing, relaxed from a conformer that the learned potential OrbMol chose. The DFT code's cutoffs are the middle of a smooth edge, and its single points have its search for lower electronic states. The slab's runs have no spin.", "slab": "The slab was cut from the bulk crystal, with 4 atomic layers. The lowest 2 are held at the bulk's places. Its cell has 64 Cu, and one adsorbate on one side, which is 0.99 per nm².", "search": "The learned potential PET-MAD with D3 and another learned potential proposed poses from 240 starts and 48 further moves. DFT took a few steps in 13 trials, and went on to relax 5. The search was for the whole molecule, and didn't look for its reactions, whose products may lie much lower. Starts were put in contact, so a barrier may lie between the gas and a structure here.", "known_errors": "Against 16 measured energies of NH₃ and small organic molecules on Cu, Ag, Au and Pt, r²SCAN+rVV10 failed our check. It missed them by 0.22 eV on average (31% of their mean), always binding too strongly, and changes between like cases by 0.22 eV (42%). The other methods' errors in the energies were 11% in rev-vdW-DF2, 34% in vdW-DF2 and 55% in RPBE (4 cases). None of those adsorbates had Sn. Against the RPA on its own structures, on Cu, Ru, Mo and TiN, r²SCAN+rVV10 bound molecules more strongly by 0.42 eV on average (44%, in 38 cases), and atoms and radicals by 0.45 eV (12%, in 17). rev-vdW-DF2 did so by 21% and 13%. In 70 random cases, two searches that were at least as thorough as this one differed by over 0.05 eV in five (by up to 1.2 eV, or about 50%), and in a sixth only one of them found a minimum with the molecule whole. So a lower structure is missed in a few per cent or more. In 25 cases, 1.3 to 2 times the area moved the energy by 0.02 eV on average (1%), and 0.19 at most. On ten metallic faces two more held layers moved CO's and O's energies by 0.06 eV on average (2%), and by 0.13 at most.", "doubts": ["Some of these results are doubtful; see the notes after them."], "adsorption_energy_eV": {"r²SCAN+rVV10": -2.88, "rev-vdW-DF2": -2.31, "vdW-DF2": null}, "why_null": {"vdW-DF2": "It didn't keep this form in that functional. It is split into C6H18N3Sn (bonded to the surface's Cu) and C2H6N (bonded to the surface's Cu). Within the adsorbate 1 Sn–N bond opened."}, "agreement": "The 2 functionals agree on the sign. They span 0.57 eV, or 20% of r²SCAN+rVV10's value.", "lower_product_from_another_start": {"about": "So in r²SCAN+rVV10 the whole adsorbate is at best metastable. The barrier to this wasn't calculated and may be high, and other products may lie lower.", "binding": "It is split into C6H18N3Sn (bonded to the surface's Cu) and C2H6N (bonded to the surface's Cu). Within the adsorbate 1 Sn–N bond opened.", "energy_from_the_same_zero_eV": {"r²SCAN+rVV10": -3.59, "rev-vdW-DF2": -2.97, "vdW-DF2": -2.25}}, "in_r²SCAN+rVV10": {"geometry": {"about": "A bond here is a distance within 0.4 Å of the sum of two covalent radii, or 0.3 Å with H.", "binding": "Its Sn is bonded to 2 Cu of the surface; 2 of its N are each bonded to 1 Cu of the surface.", "bonds_to_the_surface": {"adsorbate Sn (which had bonds to 4 N) to surface Cu": {"ang": [2.65, 2.65], "bond_index_ICOBI": [0.25, 0.25]}, "adsorbate N (which had bonds to 2 C and 1 Sn) to surface Cu": {"ang": [1.99, 1.99], "bond_index_ICOBI": [0.3, 0.29]}}, "height_of_its_lowest_N_over_the_outermost_Cu_ang": 2.12, "its_most_changed_bonds_free_and_adsorbed_ang": {"Sn–N": [[2.033, 2.51], [2.033, 2.486], [2.033, 2.061], [2.033, 2.058]], "C–N": [[1.45, 1.465], [1.451, 1.465], [1.451, 1.437], [1.451, 1.438]], "C–H": [[1.098, 1.112], [1.102, 1.111], [1.091, 1.098], [1.091, 1.098]]}, "largest_move_in_the_slab_but_for_H_ang": {"Cu": 0.18}, "shortest_distance_to_its_periodic_images_ang": 2.6}, "parts_of_the_energy_eV": {"straining_the_slab": 0.17, "straining_the_adsorbate": 2.77, "between_its_periodic_images_without_the_slab": -0.08, "joining_the_two_in_those_shapes": -5.74}, "rVV10's_term_within_the_whole_eV": -1.17, "bader_charges_e": {"net_on_the_adsorbate's_atoms": -0.55, "at_its_closest_bonds_before_and_after": {"adsorbate Sn (which had bonds to 4 N)": [2.14, 1.56], "adsorbate N (which had bonds to 2 C and 1 Sn)": [-1.24, -1.11], "surface Cu": [-0.02, -0.04]}}, "dipole_of_the_free_adsorbate_debye": 0.0, "work_function_clean_and_covered_eV": [4.66, 4.02], "d_band_centre_of_the_clean_site_from_the_fermi_level_eV": {"Cu": -2.5}, "other_relaxed_structures": [{"binding": "Its Sn is bonded to 1 Cu of the surface; 3 of its N are each bonded to 1 Cu of the surface.", "closest_bonds": ["adsorbate Sn (which had bonds to 4 N) to surface Cu, 2.48 Å", "adsorbate N (which had bonds to 2 C and 1 Sn) to surface Cu, 2.00 Å"], "energy_from_the_same_zero_eV": -2.79}], "structure": {"about": "In Å, from the slab's nearest atom, with z along the outward normal.", "cell_ang": [[10.07, 0.0, 0.0], [0.0, 10.07, 0.0], [0.0, 0.0, 29.0]], "adsorbate": ["Sn -1.23 2.52 2.15", "C -0.51 -0.77 2.70", "N 0.04 0.36 1.96", "C 1.40 0.59 2.44", "H -0.61 -0.54 3.77", "H 0.13 -1.66 2.60", "H -1.50 -1.04 2.32", "H 1.78 1.56 2.10", "H 2.10 -0.20 2.08", "H 1.45 0.56 3.53", "C -3.87 4.40 2.44", "N -2.51 4.64 1.96", "C -1.97 5.79 2.70", "H -4.24 3.44 2.09", "H -4.57 5.19 2.11", "H -3.91 4.40 3.54", "H -1.88 5.56 3.77", "H -0.99 6.08 2.32", "H -2.63 6.67 2.60", "C 0.46 2.74 4.72", "N 0.07 3.40 3.49", "C 1.04 4.38 3.08", "H 0.35 3.42 5.58", "H -0.17 1.86 4.91", "H 1.51 2.41 4.70", "H 1.13 5.19 3.82", "H 0.76 4.84 2.13", "H 2.05 3.95 2.94", "C -3.49 0.68 3.15", "N -2.50 1.65 3.53", "C -2.83 2.30 4.77", "H -3.26 0.24 2.17", "H -4.50 1.11 3.07", "H -3.54 -0.14 3.88", "H -2.20 3.18 4.94", "H -2.69 1.62 5.62", "H -3.88 2.64 4.79"], "nearest_atoms_of_the_slab": ["Cu 0.00 0.00 0.00", "Cu -2.48 4.99 0.00", "Cu 2.57 -0.03 -0.17", "Cu -5.05 5.02 -0.17", "Cu 0.06 5.03 -0.20", "Cu -2.54 -0.05 -0.20", "Cu -5.02 2.47 -0.20", "Cu 2.54 2.51 -0.21", "Cu 0.00 2.56 -0.19", "Cu -2.48 2.43 -0.19", "Cu -2.50 7.54 -0.19", "Cu 2.54 5.01 -0.20", "Cu 0.03 -2.55 -0.19", "Cu -5.02 -0.03 -0.19", "Cu 2.54 -2.55 -0.19", "Cu -5.02 7.53 -0.19"]}}, "as_the_other_functionals_relaxed_it": {"rev-vdW-DF2": {"lattice_longer_by_percent": 1.3, "binding": "2 of its N are each bonded to 1 Cu of the surface; its Sn is bonded to 2 Cu of the surface.", "bond_from_its_N_to_Cu_ang": 2.0}}, "orbital_levels_from_the_vacuum_eV": {"about": "An empty level within 1.2 eV of the vacuum is left out.", "r²SCAN+rVV10": {"free_adsorbate": {"highest_filled": -4.72}}}, "notes_on_the_results": {"doubts": ["It counts as whole, but has 2 Sn–N bonds stretched by over 18%, and so has gone part of the way to a reaction."]}, "runs_below": "They are those on the slab with its adsorbate, and any that ran out of memory. The references' had like inputs, and are left out with their warnings. The first steps were stopped after six on purpose, which the DFT code can call a failure.", "run_times": ["run in the DFT code that needed more memory: 44 s on 8 vCPUs (AMD EPYC).", "relaxations with a learned potential, and not DFT (101 atoms): 52 s on one shared H100.", "search for poses with the learned potential PET-MAD-S 1.6.0 and D3 (101 atoms): 1,741 s on 16 vCPUs (AMD EPYC).", "r²SCAN+rVV10 first steps from several poses in the DFT code, 4 runs (101 atoms): 495 to 2,440 s each on 8 vCPUs (AMD EPYC, Intel Xeon).", "r²SCAN+rVV10 relaxation, 5 runs (101 atoms): 118 to 1,010 s each on 8 vCPUs (AMD EPYC, Intel Xeon).", "r²SCAN+rVV10 single point, 3 runs (101 atoms): 331 to 1,158 s each on 16 vCPUs (Intel Xeon).", "rev-vdW-DF2 relaxation, 2 runs (101 atoms): 227 to 520 s each on 8 vCPUs (AMD EPYC, Intel Xeon).", "rev-vdW-DF2 single point, 2 runs (101 atoms): 131 to 259 s each on 16 vCPUs (Intel Xeon).", "vdW-DF2 relaxation, 2 runs (101 atoms): 509 to 1,469 s each on 8 vCPUs (AMD EPYC, Intel Xeon).", "vdW-DF2 single point, 2 runs (101 atoms): 118 to 140 s each on 16 vCPUs (AMD EPYC)."]}